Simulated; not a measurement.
{"formula": "NaLi2MnBr6", "space_group": "P1", "property": "refractive index and optical absorption", "method": {"name": "r²SCAN+U+rVV10 by independent particles, moved to HSE06's gap, without excitons, local fields, phonons or spin–orbit coupling", "program": "dft", "known_error": "We have no test on magnets, and in our tests on 54 other crystals with direct gaps over 1.2 eV, it missed the refractive index measured below the gap by 3% on average."}, "notes": ["HSE06 can hold up moments and open a false gap in a compound that is really a metal, as many with one d electron or a mixed valence are.", "The onsets share the error of HSE06's gap. We have no test on such magnets, and in our tests on 44 magnetic insulators of 3d metals HSE06 missed the measured gap by 0.7 eV on average.", "Coordinates of k are in the reciprocal axes of the conventional cell.", "The remaining notes are on the crystal's structure and ground state.", "In our tests on five chlorides and bromides, the gap in r²SCAN with a U was up to 1.5 eV too narrow.", "r²SCAN+U+rVV10 can choose the wrong magnetic order, or give one to a crystal that really has none."], "caution": "Some of these results are doubtful; see the notes after them.", "structure": {"cell": {"a": 6.678, "b": 6.672, "c": 7.245, "alpha": 66.06, "beta": 62.97, "gamma": 62.96}, "sites": [["Na", "1a", 0, 0, 0], ["Li", "1a", 0.3011, 0.2827, 0.0949], ["Li", "1a", 0.8281, 0.8183, 0.5647], ["Mn", "1a", 0.4889, 0.4931, 0.5319], ["Br", "1a", 0.0949, 0.434, 0.7759], ["Br", "1a", 0.228, 0.8906, 0.3028], ["Br", "1a", 0.4363, 0.6972, 0.7824], ["Br", "1a", 0.5633, 0.2486, 0.3074], ["Br", "1a", 0.6902, 0.0933, 0.7952], ["Br", "1a", 0.8735, 0.5756, 0.3071]], "relaxed_in": "r²SCAN+U+rVV10 (U = 1.7 eV on Mn)", "starting_structure": "a calculated one from the Alexandria database"}, "values": {"refractive_index_at_long_wavelengths": 2.2, "electronic_permittivity": 4.84, "refractive_index_at_589_nm": 1.91, "refractive_index_at_589_nm_by_polarisation": {"at 33° from c": 1.98, "at 59° from a": 1.79, "at 49° from a": 2.11}, "birefringence_at_long_wavelengths": 0.516, "birefringence_at_589_nm": 0.326, "abbe_number": null, "onset_of_direct_absorption_at_1_per_μm_eV": 1.21, "onset_above_band_gap_eV": 0.11, "onset_of_direct_absorption_at_10_per_μm_eV": 1.57, "direct_absorption_at_589_nm_per_μm": 17, "efficiency_of_an_ideal_solar_cell_0.5_μm_thick_by_direct_absorption_percent": 29.3}, "ground_state": {"method": "r²SCAN+U+rVV10", "program": "dft", "energy_above_hull_meV_per_atom": 64, "magnetic_order": "ferromagnetic", "kind_of_order_is_decided_in_this_method": false}, "notes_on_the_results": {"notes": ["Every transition is moved up by 0.77 eV, which makes the least direct gap 1.15 eV, as in HSE06. The band gap in HSE06 is 1.10 eV, and without phonons nothing is absorbed between the two.", "The transition across r²SCAN+U+rVV10's least direct gap, at the zone-boundary point k = (0.5, 0, 0), is weak: its Kane energy 2|p|²/m is 0.02 eV, as a mean over polarisations. No transition at that point up to 3.0 eV higher has a mean Kane energy of 1 eV.", "The polarisations' onsets lie close together: their spread, from where one reaches 1 per μm to where all do, is 0.06 eV.", "Up to 8 eV, the mean ε₂, smoothed by 0.1 eV, has peaks of 3.9 at 1.7 eV, 1.6 at 4.1 eV and 1.7 at 5.3 eV.", "Light of 589 nm lies above the direct gap, so the index there is the real part of a complex one, which we haven't tested and which can change fast with the wavelength. The mean index doesn't rise from 656 nm to 486, where it is 1.96 and 1.73, so it has no Abbe number.", "Sunlight (AM1.5G) offers 44.3 mA/cm² above the band gap of 1.10 eV, of which a film 500 nm thick on a mirror, with no reflection at its front, absorbs 39.7 by direct transitions. With only the radiative loss of a perfect absorber with that gap, a film's efficiency would be 29.3%. That is as uncertain as the absorption near the edge.", "The shift exceeds the gap that it corrects, so the strength of the absorption near the edge is uncertain. Where that absorption is strong, the index is uncertain too, even at long wavelengths. In a magnet one shift for all transitions is crude, and those within an ion's own shell, which colour many such crystals, are missing.", "The remaining notes are on the crystal's structure and ground state.", "The magnetic order is undecided, since the lowest states are too close to rank with confidence.", "The gap depends on the order: in r²SCAN+U+rVV10 and on the same k-points, another state, with opposed spins and no net moment, has a gap that is 0.13 eV wider."]}, "run_times": {"this_property": ["HSE06 single point with band energies (10 atoms, 3×3×3 k-mesh, bands at 10 k-points, spin-polarised): 54 s on 16 vCPUs (Intel Xeon).", "r²SCAN+U+rVV10 single point with independent-particle optics (10 atoms, 192 k-points, 89 bands, k·p interpolation between the k-points, spin-polarised): 96 s on 16 vCPUs (Intel Xeon).", "r²SCAN+U+rVV10 single point with independent-particle optics (10 atoms, 192 k-points, 1 k-point for the optics, 19 empty bands, spin-polarised): 2.1 min on 16 vCPUs (Intel Xeon).", "Together these used 74 vCPU-minutes."]}}